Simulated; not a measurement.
{"formula": "Ba2ZnGa2", "space_group": "C2/m", "property": "electric field gradients and quadrupole couplings", "method": {"name": "r²SCAN", "program": "dft", "known_error": "In our tests on 74 crystals, 83 quadrupole couplings of various elements lay typically 10% from the measured ones, and within 25% four times in five, though small ones can be far off."}, "notes": ["The gradients are for atoms at rest. Vzz is the tensor's principal value of largest size. A coupling is the size of eQVzz/h, for the isotope's tabulated quadrupole moment Q (Stone, IAEA, INDC(NDS)-0833, 2021). A site's number counts its element's sites in the structure's order."], "caution": "Some of these results are doubtful; see the notes after them.", "values": {"sites": {"Ba1": {"Vzz_1e21_V_per_m2": 3.21, "asymmetry": 0.32, "isotope": "137Ba", "quadrupole_coupling_size_MHz": 18.3, "highest_NQR_line_MHz": 9.31}, "Ba2": {"Vzz_1e21_V_per_m2": 7.77, "asymmetry": 0.01, "isotope": "137Ba", "quadrupole_coupling_size_MHz": 44.3, "highest_NQR_line_MHz": 22.2}, "Zn": {"Vzz_1e21_V_per_m2": -1.53, "asymmetry": 0.66, "isotope": "67Zn", "quadrupole_coupling_size_MHz": 4.5, "highest_NQR_line_MHz": 1.26}, "Ga1": {"Vzz_1e21_V_per_m2": 2.66, "asymmetry": 0.76, "Vzz_axis": "along b", "isotope": "69Ga", "quadrupole_coupling_size_MHz": 11.0, "highest_NQR_line_MHz": 6.01}, "Ga2": {"Vzz_1e21_V_per_m2": 5.47, "asymmetry": 0.98, "isotope": "69Ga", "quadrupole_coupling_size_MHz": 22.6, "highest_NQR_line_MHz": 13.0}}}, "structure": {"cell": {"a": 11.198, "b": 5.164, "c": 11.252, "beta": 115.15}, "sites": [["Ba", "4i", 0.0908, 0, 0.3742], ["Ba", "4i", 0.3152, 0, 0.8339], ["Zn", "4i", 0.3611, 0, 0.1451], ["Ga", "4i", 0.0914, 0, 0.957], ["Ga", "4i", 0.4028, 0, 0.3937]], "relaxed_in": "r²SCAN", "starting_structure": "a calculated one from the Alexandria database"}, "ground_state": {"method": "r²SCAN", "program": "dft", "energy_above_hull_meV_per_atom": 50, "magnetic_order": "none"}, "notes_on_the_results": {"notes": ["By Löwdin's projections, Ga1's p orbital along the axis of Vzz holds 0.82 electrons, and the two across it 0.81 each on average; Ga2's p orbital along the axis of Vzz holds 0.76 electrons, and the two across it 0.84 each on average. These counts move charge from anions to cations, so they compare only between sites with like neighbours, and to about 0.03 electron. In our tests an imbalance of under 0.2 electron followed the gradient poorly.", "At Ba1, Ba2 and Zn, a coarser mesh of k-points may change the gradient by up to a quarter, or by 0.04 × 10²¹ V/m² where it is small.", "Where the asymmetry is near 1, Vzz's sign and axis say little."]}, "run_times": {"this_property": ["r²SCAN single point with electric field gradients, 2 runs (10 atoms): 30 s (720 k-points) and 32 s (1,512 k-points) on 16 vCPUs (AMD EPYC).", "r²SCAN single point (10 atoms, 300 k-points, spin-polarised): 50 s on 16 vCPUs (AMD EPYC).", "Together these used 30 vCPU-minutes."]}}